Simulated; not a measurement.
{"formula": "YSc2Zn2", "space_group": "Cmcm", "property": "magnetic ground state among collinear orders", "method": {"name": "r²SCAN", "program": "dft", "known_error": "On metals with no moment on V to Ni or in an f shell in our tests, it told rightly whether a magnet has a net moment or is an antiferromagnet in 4 of 7, gave moments to 7 of 18 that have no magnetic order, and made weak magnets' moments several times too large. Its competing phases and elements may have used any of our builds. Put on one zero, their energies agreed within 0.13 meV per atom in nine of ten, but about one magnetic run in fifty ended in another state."}, "structure": {"cell": {"a": 3.439, "b": 25.271, "c": 4.92}, "sites": [["Y", "4c", 0, 0.1438, 0.25], ["Sc", "4c", 0, 0.7671, 0.25], ["Sc", "4c", 0, 0.9533, 0.25], ["Zn", "4c", 0, 0.3595, 0.25], ["Zn", "4c", 0, 0.544, 0.25]], "relaxed_in": "r²SCAN", "starting_structure": "a calculated one from the Alexandria database"}, "values": {"magnetic_order": "none", "kind_of_order_is_decided_in_this_method": true, "net_moment_μB_per_formula_unit": 0.0}, "ground_state": {"method": "r²SCAN", "program": "dft", "energy_above_hull_meV_per_atom": 43}, "notes_on_the_results": {"notes": ["No lower state came from starting with parallel or opposed spins. The first, coarse run had moments, which died in the relaxation."]}}